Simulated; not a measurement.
{"material": "amorphous Al₄₆Pb₂₃Ge₁₆Zr₁₅ oxide", "family": "optical oxide films and glasses", "design": {"base": "Al", "second": "Zr", "second_percent": 15, "third": "Pb", "third_percent": 23, "fourth": "Ge", "fourth_percent": 16}, "nominal_atomic_percent": {"Al": 18.11, "Ge": 6.3, "O": 60.63, "Pb": 9.06, "Zr": 5.91}, "method": "The learned potential PET-MAD-S 1.6 cooled 6 melts of about 100 atoms (starting temperature 3300 to 3700 K) at 72 to 82 K/ps, with its pressure corrected to DFT's, to 45% of their starting temperature, and then to 300 K in a few ps. r²SCAN+rVV10 then relaxed each glass's atoms and volume at 0 K. Springs kept the hot anions from pairing. So fast a quench leaves more disorder than a real glass has, and the composition may really crystallise or unmix. VASP then calculated the cells in r²SCAN+rVV10 at one k-point, without spin. A learned potential proposes how the ions follow a strain or a field, and directions in which it slides are pinned. That can leave one cell's modulus a fifth too high. The moduli are Voigt's averages, an upper bound. Neighbours are counted within 1.32 times the cation's usual distance to its three nearest anions, and their means are over the cations. The mean bond length averages each kind of bond's median. The formation energy is from the elements' crystals and molecules, with no correction. The electrons' responses are plain r²SCAN's. The spectrum is of independent electrons on a finer mesh, with the empty bands raised by HSE06's shift. Tauc's line is fitted where α is 30,000 to 200,000 per cm, and no gap is given where it ends well below the cells' lowest transitions. The index is at 633 nm, from ε∞ in a finite field, with that spectrum's dispersion.", "check_against_measurements": {"summary": "Against measurements on dense films and bulk glasses of oxides and oxynitrides, this method's mean error, and its root-mean-square error in a change, were: density 1% low and 5% (45 cases); Young's modulus 18% low and 21% (29 cases); index 1% high and 3% (34 cases); dielectric constant κ 3% low and 37% (76 cases); Tauc gap 13% low and 23% (31 cases, and 1 with no value). Over amorphous materials of all sorts, they were 1% high and 2% for 50 bond lengths, and 1% high and 13% for 53 coordination numbers. No formation energy or thermal conductivity was compared.", "properties": {"density": {"bar": "met", "least_change_taken_as_resolved": "12%"}, "Young's modulus": {"bar": "missed, with an error in a change of 21% (23% among films), against a bar of 11% and 64% for predicting no change", "least_change_taken_as_resolved": "26%"}, "refractive index": {"bar": "missed, with an error in a change of 4.1% among films, against a bar of 3.5% and 19% for predicting no change", "least_change_taken_as_resolved": "7%"}, "dielectric constant κ": {"bar": "missed, with an error in a change of 37% (45% among films), against a bar of 15% and 90% for predicting no change", "least_change_taken_as_resolved": "57%"}, "Tauc gap": {"bar": "missed, with an error in a change of 23%, against a bar of 9% and 39% for predicting no change", "least_change_taken_as_resolved": "26%"}, "mean bond length": {"bar": "missed, with an error in a change of 2.7% among films, against a bar of 2% and 22% for predicting no change", "least_change_taken_as_resolved": "4%"}, "mean coordination number": {"bar": "missed, with an error in a change of 13% (15% among films), against a bar of 10% and 69% for predicting no change", "least_change_taken_as_resolved": "17%"}}}, "density_g_per_cm3": {"mean": 5.086, "standard_error": 0.063, "cells": 6}, "youngs_modulus_gpa": {"mean": 74.536, "standard_error": 3.945, "cells": 5}, "refractive_index": {"mean": 1.934, "standard_error": 0.013, "cells": 4}, "static_dielectric_constant": {"mean": 13.684, "standard_error": 0.634, "cells": 4}, "tauc_gap_ev": {"mean": 4.155, "standard_error": 0.161, "cells": 4}, "mean_coordination": {"mean": 4.838, "standard_error": 0.062, "cells": 6}, "mean_bond_length_angstrom": {"mean": 2.052, "standard_error": 0.016, "cells": 6}, "formation_energy_ev_per_atom": {"mean": -2.663, "standard_error": 0.011, "cells": 6}, "neighbours": {"Al": {"O": {"number": 4.241, "median_distance_angstrom": 1.777}}, "Ge": {"O": {"number": 4.026, "median_distance_angstrom": 1.758}}, "O": {"Al": {"number": 1.265, "median_distance_angstrom": 1.777}, "Ge": {"number": 0.423, "median_distance_angstrom": 1.758}, "Pb": {"number": 0.865, "median_distance_angstrom": 2.552}, "Zr": {"number": 0.588, "median_distance_angstrom": 2.12}}, "Pb": {"O": {"number": 5.796, "median_distance_angstrom": 2.552}}, "Zr": {"O": {"number": 6.086, "median_distance_angstrom": 2.12}}}, "spectrum": {"note": "Near and below the gap it includes the defect states that so fast a quench leaves.", "photon_energy_ev": [3.2, 3.7, 4.2, 4.7, 5.2, 5.7, 6.2, 6.7, 7.2], "epsilon_2": [0.0, 0.0, 0.027, 0.344, 0.945, 1.812, 2.616, 3.372, 3.825]}, "notes_on_the_results": {"remarks": ["Cell 6 gave no elastic constants. They came out unstable, which this method's noise can cause.", "HSE06's highest filled and lowest empty levels at Γ, which may be a defect's, lie 4.03, 4.49, 4.19, 4.70 eV apart in the cells. It puts the six levels on each side of the gap 0.88 eV further apart, on average, than r²SCAN does.", "Tauc's line is fitted to the cells' mean r²SCAN spectrum of independent electrons, raised by that much, where α is 30,000 to 200,000 cm⁻¹. α first reaches 10,000 cm⁻¹ at 4.45 eV and 100,000 cm⁻¹ at 5.20 eV.", "The cells' own indices are 1.950, 1.896, 1.955, 1.935, and those cells' mean density is 5.114 g/cm³."]}, "run_times": ["melt and quench on the learned potential PET-MAD-S 1.6, 6 runs (99 to 102 atoms): 3,964 to 5,429 s each on 4 vCPUs (AMD EPYC, Intel Xeon).", "r²SCAN+rVV10 relaxation in VASP, 6 runs (99 to 102 atoms): 470 to 1,671 s each on 16 vCPUs (AMD EPYC, Intel Xeon).", "r²SCAN response to a field in VASP, 4 runs (99 to 102 atoms): 1,391 to 2,349 s each on 16 vCPUs (AMD EPYC, Intel Xeon).", "r²SCAN response to a field in VASP (again, by damped steps, as the Born charges had missed their sum rule), 4 runs (99 to 102 atoms): 1,720 to 3,791 s each on 16 vCPUs (AMD EPYC).", "r²SCAN+rVV10 force constants in VASP, 4 runs (99 to 102 atoms): 624 to 956 s each on 16 vCPUs (AMD EPYC).", "r²SCAN+rVV10 elastic constants in VASP, 5 runs (99 to 102 atoms): 1,424 to 1,555 s each on 16 vCPUs (AMD EPYC, Intel Xeon).", "HSE06 levels in VASP, 4 runs (99 to 102 atoms): 136 to 349 s each on 16 vCPUs (AMD EPYC).", "r²SCAN optical spectrum in VASP, 4 runs (99 to 102 atoms): 481 to 931 s each on 16 vCPUs (AMD EPYC, Intel Xeon).", "r²SCAN+rVV10 elastic constants in VASP, with no result: 1,684 s on 16 vCPUs (AMD EPYC)."]}